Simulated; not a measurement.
{"formula": "YbRh2", "space_group": "Fd-3m", "property": "plasma frequency and Fermi velocity", "method": {"name": "r²SCAN", "program": "The DFT code and BoltzTraP2 26.3.1", "known_error": "In our tests on 28 metals, its plasma frequencies missed the measured ones by 13% in the median and were mostly too high, most of all in the magnets Fe and FeSn, at 1.7 and 2.6 times the measured."}, "notes": ["BoltzTraP2 interpolated the bands from 8905 irreducible k-points. The sums over the Fermi surface are at 300 K, without spin–orbit coupling, averaged over magnetic domains. The plasma frequency is Drude's, unscreened. All electrons are taken to have one mean free path λ, which isn't calculated. Correlations that make electrons heavier are left out.", "These are the figures of the magnetic order that is given, and can change much with that order.", "The remaining notes are on the crystal's structure and ground state.", "r²SCAN binds trivalent Yb too weakly, by about 0.6 eV for each Yb atom beyond its usual error, and divalent YbCl₂ by 0.4, in our tests against measurement. It also puts Yb's filled 4f levels too high, which narrows the gap of a compound of divalent Yb or closes it.", "r²SCAN can give a metal moments that are too large, or that the real one lacks, and can choose the wrong order."], "structure": {"origin_choice": 2, "cell": {"a": 7.462}, "sites": [["Yb", "8a", 0.125, 0.125, 0.125], ["Rh", "16d", 0.5, 0.5, 0.5]], "relaxed_in": "r²SCAN", "starting_structure": "a measured one from the Crystallography Open Database"}, "values": {"plasma_frequency_eV": 3.16, "rms_fermi_velocity_1e5_m_per_s": 1.63, "resistivity_times_mean_free_path_1e-16_ohm_m2": 11.2}, "ground_state": {"method": "r²SCAN", "program": "dft", "energy_above_hull_meV_per_atom": 0, "magnetic_order": "antiferromagnetic"}, "repeats": [{"of": "a sum over the Fermi surface", "report": ["It gave no result. The electrons settled in another state when the bands were calculated."]}], "run_times": {"this_property": ["r²SCAN single point with band energies, 59 runs (12 atoms, 490 k-points, spin-polarised): from 71 s (bands at 221 k-points) to 2.1 min (bands at 297 k-points) on 16 vCPUs (AMD EPYC), summing to 95 min.", "BoltzTraP2, band interpolation and Boltzmann transport, 4 runs (12 atoms, 26 bands): from 6 s (80 irreducible k-points) to 18 s (1,186 irreducible k-points) on 4 vCPUs (AMD EPYC), summing to 42 s.", "BoltzTraP2, band interpolation and Boltzmann transport, 2 runs (12 atoms, 26 bands): 56 s (3,211 irreducible k-points) and 7.9 min (8,905 irreducible k-points) on 32 vCPUs (AMD EPYC).", "Together these used 30 vCPU-hours."]}}